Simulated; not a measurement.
{"material": "amorphous Si₆₉Zn₃₁ oxide", "nominal_atomic_percent": {"O": 62.83, "Si": 25.65, "Zn": 11.52}, "how_its_cells_were_made": "The learned potential PET-MAD-S 1.6 cooled 6 melts of about 101 atoms (starting temperature 3900 to 4500 K) at 85 to 99 K/ps, with its pressure corrected to DFT's, to 45% of their starting temperature, and then to 300 K in a few ps. VASP, in r²SCAN+rVV10 without spin, then relaxed each glass's atoms and volume at 0 K. Springs kept the hot anions from pairing. So fast a quench leaves more disorder than a real glass has, and the composition may really crystallise or unmix.", "cell": "Number 1 of 6. One cell's values scatter about the glass's.", "atoms_in_the_cell": {"O": 64, "Si": 26, "Zn": 12}, "structure": {"method": "A learned potential's quench, last relaxed in r²SCAN+rVV10 by our DFT code.", "cubic_cell_side_angstrom": 11.456, "positions_angstrom": {"O": [[4.16, 9.02, 1.61], [6.44, 2.33, 9.82], [0.41, 1.83, 6.43], [1.67, 3.1, 8.4], [5.3, 7.4, 10.31], [11.28, 7.23, 11.19], [6.19, 1.0, 7.51], [2.81, 1.15, 6.96], [4.86, 2.49, 0.49], [9.82, 8.89, 1.19], [1.83, 7.85, 8.93], [2.66, 7.07, 0.46], [2.95, 9.48, 10.83], [7.89, 8.85, 2.99], [3.3, 7.03, 6.25], [7.53, 3.29, 7.56], [6.75, 8.92, 8.76], [0.64, 5.29, 2.09], [2.83, 5.39, 4.25], [10.98, 0.18, 8.64], [1.47, 8.99, 1.57], [9.68, 3.26, 6.01], [11.11, 8.95, 6.62], [4.16, 2.98, 4.16], [0.98, 0.71, 10.76], [1.0, 7.27, 5.01], [3.03, 4.1, 1.61], [1.93, 4.77, 10.38], [6.99, 5.44, 9.67], [8.86, 10.12, 8.04], [7.56, 5.59, 3.32], [5.35, 6.91, 2.77], [4.15, 9.12, 8.55], [3.15, 7.9, 3.73], [1.98, 9.66, 5.5], [1.57, 0.41, 3.81], [4.83, 5.04, 11.29], [3.38, 5.23, 8.26], [9.05, 8.49, 10.17], [1.87, 10.55, 8.86], [10.62, 1.54, 4.17], [6.95, 7.51, 5.08], [9.46, 6.95, 4.6], [7.41, 11.03, 0.2], [5.42, 9.29, 3.9], [1.17, 2.96, 3.13], [9.53, 0.67, 6.47], [5.65, 4.35, 2.16], [2.3, 3.57, 5.93], [7.54, 10.08, 5.3], [5.42, 6.87, 7.72], [4.45, 0.56, 10.09], [3.93, 3.06, 9.55], [7.88, 5.24, 5.97], [0.85, 3.02, 0.6], [11.25, 9.35, 3.98], [8.52, 1.14, 8.82], [10.06, 1.83, 11.25], [4.68, 4.82, 6.03], [7.39, 2.8, 4.85], [8.62, 7.44, 7.78], [6.9, 6.27, 0.74], [11.25, 9.82, 10.52], [0.09, 0.84, 1.8]], "Si": [[2.84, 8.63, 0.74], [1.41, 3.94, 1.82], [4.17, 5.97, 7.09], [7.98, 6.33, 4.7], [7.13, 1.94, 8.43], [0.51, 1.51, 3.24], [0.53, 11.01, 9.74], [8.08, 3.57, 6.04], [6.39, 5.85, 2.21], [10.39, 8.56, 11.14], [4.91, 2.05, 10.38], [2.66, 9.12, 9.28], [2.54, 6.88, 4.82], [2.72, 4.09, 9.22], [3.51, 4.13, 5.03], [6.95, 8.98, 4.32], [8.36, 8.74, 8.74], [0.09, 1.63, 0.33], [4.52, 8.28, 2.99], [9.52, 0.13, 8.01], [6.05, 6.01, 10.8], [1.8, 2.46, 6.95], [5.37, 8.11, 8.86], [0.61, 8.86, 5.34], [10.41, 1.84, 5.74], [4.48, 3.98, 1.0]], "Zn": [[9.83, 8.4, 3.13], [3.43, 0.49, 8.61], [6.9, 11.27, 6.41], [7.39, 5.9, 7.93], [0.9, 6.95, 1.4], [1.52, 6.57, 10.27], [1.09, 10.27, 2.84], [8.02, 9.75, 1.3], [5.94, 3.19, 3.84], [8.64, 0.77, 11.29], [9.81, 7.72, 6.34], [2.18, 0.0, 5.59]]}}, "density": {"method": "The volume that VASP's r²SCAN+rVV10 gave after the learned potential's quench.", "known_error": "It was 4% from the measured density (root mean square) in 45 oxide glasses and dense films.", "g_per_cm3": 2.8}, "thermal_conductivity": {"method": "Calculated by the harmonic theory of Allen and Feldman, in r²SCAN+rVV10 without spin, by our plane-wave PAW DFT code. That relaxed the cell's atoms again at its volume, to 0.003 eV/Å, and found its force constants by perturbation theory, at 500 eV and Γ. They were interpolated to 4×4×4 wavevectors, with the long-ranged forces of the Born charges. A mode's diffusivity sums its couplings to the others by the heat flux, and we gave that sum's delta function a Gaussian's standard deviation of 1.4 meV, which is four spacings of the lower half of the modes. The modes have Bose–Einstein statistics, and the structure is frozen at every temperature. Anharmonicity, the long free paths of sound waves, any electrons' heat and a film's interfaces are left out.", "known_error": "It usually reads low, and it failed its check on films. For about 55 bulk oxide glasses at room temperature, it gave a median 0.8 of the measured value, and 0.65 to 1.1 for eight in ten. About a quarter of those were measured as diffusivities, which we multiplied by our own heat capacities. For 19 oxide and nitride films the median was 0.8 too, but that range was 0.5 to 1.6, and it predicted the changes between one laboratory's films no better than assuming none. In–Zn and In–Ga–Zn oxides read 0.45 to 0.75, and no oxide of Hf or Zr could be checked. Other temperatures are nearly unchecked, and the cold values can be much lower still, as Si₃N₄'s was at 100 K.", "at_300_k_w_per_m_k": 0.605, "along_x_y_and_z_at_300_k_w_per_m_k": [0.585, 0.583, 0.647], "by_temperature_w_per_m_k": {"100 K": 0.327, "150 K": 0.432, "200 K": 0.507, "250 K": 0.563, "300 K": 0.605, "400 K": 0.665, "500 K": 0.704, "600 K": 0.73}}, "dielectric_response": {"method": "Perturbation theory in r²SCAN+rVV10 by our DFT code, on a shifted 2×2×2 mesh, with the ions' part from the harmonic modes at Γ. One soft mode can dominate that part in a cell.", "known_error": "These weren't themselves checked against measurements. In 356 oxide cells both constants were a median 2% above those of a method in VASP, whose static constant erred by about 25% against measured oxides. That one was 1.6 to 1.8 times too high for five of nine films with much La or Zr, and only 0.4 to 0.6 of the four highest measured constants, those of Nb₂O₅, SrTa₂O₆, LaLuO₃ and a bismuth borate.", "electronic_dielectric_constant": 2.38, "static_dielectric_constant": 5.73, "mean_born_charges_e": {"O": -1.63, "Si": 3.17, "Zn": 1.84}}, "run_times": ["r²SCAN+rVV10 relaxation, perturbation theory with a field and Allen–Feldman sums in our DFT code (102 atoms): 507 s on 16 vCPUs (AMD EPYC)."]}